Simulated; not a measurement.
{"formula": "BiVO4", "space_group": "I4_1/a", "property": "barrier to an ion's migration", "of": {"ion": "Bi", "charge": 3, "mechanism": "vacancy", "path": "the easiest"}, "method": {"name": "r²SCAN in a supercell, on paths from nudged elastic bands in the learned potential PET-MAD", "program": "The DFT code, with UPET 0.3.1 and ASE 3.30 for the paths"}, "notes": ["The barrier is the least energy, above the lowest form of one isolated vacancy, at which the hops that were found join into an endless path. The energy to make the vacancy, its binding to other defects, and zero-point motion are left out.", "The supercell has 72 atoms and repeats every 10.0 Å, with the crystal's lattice held. The vacancy is made by removing Bi³⁺, against a uniform background charge, so no polaron goes with it. A real vacancy may take a lower charge than that.", "The potential's own values and the size corrections come from structures that the learned potential PET-MAD relaxed and DFT didn't. The potential was trained on r²SCAN, and has no notion of charge.", "Each energy has its own size correction, for the strain between the defect and its periodic copies, which the potential finds in a cell of 288 atoms. By a sum over point charges, the charge's interaction with its copies makes the barrier too high by about 1.8 eV divided by the static permittivity, which wasn't calculated.", "The search follows a limited number of forms and hops, and can miss a lower path.", "Fixed settings of the search for hops, unless a run says otherwise: BFGS relaxes the defect's forms to 0.015 eV/Å or for 150 steps, whichever comes first. A band starts with 5 to 9 images between its ends, and has springs of 1 eV/Å² and the improved tangent. FIRE moves it to 0.3 eV/Å or for 25 steps, and then, with its top image climbing and looser limits for the others, to 0.04 eV/Å or for 80 steps. A band that passes a resting place is split there. A top image that hasn't settled is then moved on its own, by BFGS. A hop is given up if its ends relax to other places, if over 0.12 eV/Å is left on its top image, or if an atom jumps over 2.2 Å between images. In a larger cell BFGS relaxes each form and saddle to 0.01 eV/Å or for 110 steps, with a saddle kept from moving along its band. Any band still running 120 minutes into the search is stopped, and so is any relaxation at 180 minutes.", "Fixed settings of DFT's correction of a hop: it takes up to 10 quasi-Newton steps, which start from the potential's force constants and move no atom over 0.2 Å. They end once the next is predicted to change the energy by under 0.02 eV, or 0.06 after the last that is allowed, and that change is added. A saddle whose first forces reach 0.15 eV/Å (rms) is also tested by a step off it, if any step is left.", "The values leave out spin–orbit coupling.", "The remaining notes are on the crystal's structure and ground state.", "With spin–orbit coupling a gap in r²SCAN is usually too narrow, so it needn't be nearer the real one than the gap without."], "values": {"barrier_eV": 2.63, "path_crosses_the_crystal": "along a, or along a like direction in a separate row", "hops_calculated_in_DFT": [{"between": "two Bi sites", "length_Å": 3.87, "direction": "along ⟨021⟩", "saddle_above_the_lowest_form_eV": 2.63}, {"between": "two Bi sites", "length_Å": 3.87, "direction": "along ⟨201⟩", "saddle_above_the_lowest_form_eV": 2.67}, {"between": "two Bi sites", "length_Å": 5.12, "direction": "along b", "saddle_above_the_lowest_form_eV": 2.84}, {"between": "two Bi sites", "length_Å": 5.12, "direction": "along a", "saddle_above_the_lowest_form_eV": 2.95}], "neighbours_of_the_moving_ion": {"at_the_limiting_saddle": "4 O at 2.13 to 2.33 Å", "nearest_other_atom_there": "O at 2.95 Å", "nearest_O_there_had_they_not_moved": "1.49 to 2.46 Å", "nearest_O_when_it_is_on_its_lattice_site": "8 at 2.43 to 2.47 Å"}, "size_correction_in_the_barrier_eV": 0.14, "by_the_learned_potential_alone": {"barrier_eV": 2.33, "energies_along_the_limiting_hop_without_size_correction_eV": [0.0, 0.26, 0.69, 1.41, 2.19, 1.28, 0.6, 0.22, 0.01], "limiting_hop_bows_by_Å": 0.2}}, "structure": {"origin_choice": 2, "cell": {"a": 5.121, "c": 11.621}, "sites": [["Bi", "4a", 0, 0.25, 0.125], ["V", "4b", 0, 0.25, 0.625], ["O", "16f", 0.1391, 0.0011, 0.7037]], "relaxed_in": "r²SCAN", "starting_structure": "a calculated one from the Materials Project"}, "ground_state": {"method": "r²SCAN", "program": "dft", "energy_above_hull_meV_per_atom": 0, "magnetic_order": "none"}, "notes_on_the_results": {"notes": ["On the potential's vacancy and saddle, r²SCAN found forces of 0.16 eV/Å (rms). Relaxing them in r²SCAN moved atoms by up to 0.13 Å. That took 1 step for the vacancy and 1 step for the saddle.", "Joining hops into one network in all three directions takes 2.67 eV, by a calculation that rests partly on structures which only the potential relaxed.", "In the supercell the potential has 2.19 eV for the saddle that limits its own easiest path, and on the same structures, with no atom moved, a second potential, PET-OMat, has 2.43 eV.", "The remaining notes are on the crystal's structure and ground state.", "The crystal's relaxation began in space group C2/c with 12 atoms in the primitive cell, and ended within 0.03 Å of the higher symmetry of space group I4_1/a.", "Without spin–orbit coupling, a wide gap in r²SCAN of an oxide of Bi is typically within about 10% of the measured edge of absorption."]}, "run_times": {"this_property": ["The learned potential PET-MAD, relaxations and nudged elastic bands for a vacancy's hops (71 atoms, at least 4 paths, minima and saddles relaxed again with 287 atoms): 5.2 min on 16 vCPUs (AMD EPYC).", "The learned potential PET-MAD, finite-difference Hessian to precondition DFT's steps, 5 runs (71 atoms): 59 to 67 s each on 4 vCPUs (AMD EPYC), summing to 5.3 min.", "r²SCAN single point, 16 runs (71 atoms, 1 k-point, charged cell): 13 to 23 s each on 4 vCPUs (AMD EPYC), summing to 4.6 min.", "Together these used 2.1 vCPU-hours."]}}